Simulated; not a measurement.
{"formula": "BPO4", "space_group": "I-4", "property": "point defect", "of": {"defect": "Be on B's site"}, "method": {"name": "r²SCAN supercell at one k-point, searched from several starting structures in PBEsol, corrected for its size, and set against HSE06's band edges", "program": "VASP 6.6.1, with our DFT code for the band edges and the permittivity, and pydefect 0.10.1 for the correction", "known_error": "Twenty-four acceptors' levels were 0.26 eV from measured ones on average, and mostly too deep, and localised holes were up to 0.8 eV too deep; formation energies were 0.5 eV off for Schottky and Frenkel pairs, nearly all in halides, and a like calculation of neutral oxygen vacancies was 0.8 eV off."}, "notes": ["Charges from +3 to −1 were calculated, in a supercell of 78 atoms whose images lie 9.7 Å apart. There, at one mean-value k-point, away from Γ, VASP relaxed 15 defect structures with PBEsol, and then, with r²SCAN, the best at each charge that the defect held. A relaxation stops, often at its first step in the second functional, once it is predicted to gain under 4 meV more in the first or 8 meV in the second, and that gain is counted. One that runs out of steps may have up to 50 meV left. The size correction (after Kumagai and Oba) uses a static permittivity of 4.6 to 5.1 by axis.", "The remaining notes are on the crystal's structure and ground state.", "The gap in r²SCAN is typically 20 to 30% too narrow, by our tests."], "caution": "Some of these results are doubtful; see the notes after them.", "values": {"host_band_gap_eV": 9.52, "stable_charges": [0, -1], "further_charges_may_be_stable": true, "transition_levels": [{"charges": "0/-1", "above_valence_band_eV": 2.5, "below_conduction_band_eV": 7.02, "kind": "hole localised at the defect"}], "formation_energy_with_fermi_level_at_valence_band_top_eV": {"0": 1.51, "-1": 4.01}, "formation_energy_with_fermi_level_in_mid_gap_eV": -0.75, "growth_for_these_energies": {"favours_the_defect": "most", "chemical_potentials_from_elements_at_0_K_eV": {"Be": -5.23, "B": -5.13}, "in_equilibrium_with": ["O₂ gas at 1000 K and 1 bar", "solid BeP₂O₆ from the Materials Project", "solid Be₃(PO₄)₂ (structure by analogy)"]}, "unpaired_electrons": {"0": 1, "-1": 0}, "capture_of_a_carrier": {"charge_before": 0, "captures": "electron", "zero_phonon_line_eV": 7.01, "relaxation_energy_eV": 1.6, "mean_phonon_energy_meV": 103, "huang_rhys_factor": 15.5, "classical_barrier_to_nonradiative_capture_eV": 4.59, "emission_peak_if_radiative_eV": 5.42, "emission_width_at_300_K_eV": 0.97}}, "structure": {"cell": {"a": 4.351, "c": 6.66}, "sites": [["B", "2a", 0, 0, 0], ["P", "2c", 0, 0.5, 0.25], ["O", "8g", 0.1387, 0.2414, 0.1231]], "relaxed_in": "r²SCAN", "starting_structure": "a measured one from the Crystallography Open Database"}, "ground_state": {"method": "r²SCAN", "program": "our DFT code", "energy_above_hull_meV_per_atom": 0, "magnetic_order": "none"}, "notes_on_the_results": {"notes": ["Aligned by the mean electrostatic potential, HSE06's valence-band top lies 0.91 eV below r²SCAN's, and its conduction-band bottom 0.36 eV above r²SCAN's, whose gap is 8.25 eV with the supercell's settings. Unless it is said below, a deep level stays put while those edges move, so its depth changes by that edge's shift.", "At the level (0/−1) the hole is localised on a single O (one with 1 Be and 1 P neighbours). Its energy is taken from the orbital that it empties, in the distorted cell with that orbital filled, since r²SCAN would spread it out, and moves with the valence-band top from r²SCAN to HSE06. It isn't known whether the defect can turn positive, since no starting structure put a second hole into the first one's distortion.", "At a charge of −1, it has 4 O at 1.60 Å, where B had 4 O at 1.46 Å. At a charge of 0 the defect has the localised hole. 79% of its orbital is on one O, with 9% on another O nearby. The first O's bond to P, of 1.49 Å, lengthens by 0.10 Å, and its bond to Be, of 1.60 Å, lengthens by 0.17 Å. The O moves 0.22 Å relative to those neighbours.", "At a charge of 0 the defect can capture an electron from the conduction-band bottom, which frees 7.01 eV. The atoms then move, by 1.7 amu^½ Å in mass-weighted distance, and give 1.60 eV to phonons, so the emission peaks at 5.42 eV. Of that relaxation, 0.40 eV is the correction for the cell's size, mostly for the ions' polarisation beyond it. The motion and its forces are only those within the cell. By the forces that set off that motion, the phonons' mean energy is 103 meV, and so the Huang–Rhys factor is 15. That makes the band 0.96 eV wide at half its height in the cold, and 0.97 eV at 300 K. The two states' parabolas cross 4.6 eV up, which is the classical barrier to capture without light. Any error in HSE06's gap passes into these energies. Stiff modes rule the phonons' mean energy, so the Huang–Rhys factor is a lower bound. The electron is taken from its band's edge, though by this method it first traps itself in this crystal, by 1.91 eV, which would lower the zero-phonon line by as much. In our tests in GaN, this method's emission peaks were 0.15 to 0.9 eV too low.", "These further numbers aren't settled. A state at a charge of +1 isn't counted, since this method can't put a further, loosely held hole on the same footing as the trapped first one. If it is counted, then by r²SCAN's own states, at +3, +1, 0 and −1, without the trapped one, (+1/0) lies 0.77 eV above the valence-band top.", "By this method a hole also traps itself in the perfect crystal, by 1.01 eV, so no more than the rest of its depth binds it to the defect.", "O₂ is taken as no richer than at 1000 K and 1 bar, and all else is at 0 K. With the Fermi level less than 5.50 eV below the conduction-band bottom its energy is below zero, so it would form until it had pushed the Fermi level back.", "Only the nearest neighbours are listed, so longer bonds may be left out. HSE06 often makes so wide a gap too narrow, by a few tenths of an eV or, in the widest, by over 2 eV, so levels may lie further from one edge or both than is given, and one just inside the true gap may be missed. The edges' error also passes into the formation energies of charged states, and of those with a shallow or localised carrier."]}, "run_times": {"this_property": ["Our DFT code, r²SCAN single point (6 atoms, 144 k-points): 3 s on 4 vCPUs (AMD EPYC).", "Our DFT code, HSE06 single point with band energies (6 atoms, 75 k-points, bands at 4 k-points): 16 s on 16 vCPUs (AMD EPYC).", "Our DFT code, r²SCAN single point with band energies (6 atoms, 7×7×7 k-mesh, bands at 4 k-points): 8 s on 4 vCPUs (AMD EPYC).", "Our DFT code, r²SCAN DFPT Γ-point phonons, permittivity and Born charges with their ground state (6 atoms, 144 k-points, further k-points of its own for the field's response): 12 s on 4 vCPUs (AMD EPYC).", "pydefect, finite-size charge corrections, 23 runs: 2 to 3 s each on 4 vCPUs (AMD EPYC), summing to 47 s.", "Its runs, timed or not, include those on the perfect crystal, and any on an element, but not those behind its hull of competing phases."]}}